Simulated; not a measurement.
{"material": "amorphous SiO₂/largely crystalline HfO₂ with an oxide layer of 50% Hg and 50% Yb", "family": "dipole layers between amorphous silica and largely crystalline hafnia", "design": {"dopant": "Yb", "codopant": "Hg", "share": 50}, "added_cations_1e14_per_cm2": {"Hg": 3.63, "Yb": 3.63}, "method": "Learned potentials made this structure. NEP89 quenched the two films, and PET-MAD relaxed them, and then, with every mass set to 25 u, melted the middle of the stack at 5000 K, held it at 3200 K for 4.5 ps, cooled it to 1400 K in 9 ps and then to 100 K, and relaxed it. r²SCAN in VASP at 420 eV (PAW, Γ point, dipole correction) then relaxed it for up to 12 steps, towards 0.12 eV/Å. Atoms tagged 0 stayed where the potentials put them, and those tagged 2 moved as one body. A threshold shift is the vacuum step of a blank, which is the same stack with a layer of HfO₂, less this stack's. The learned potential is poor for open 4f shells, so it melted Lu in place of Yb, and only the DFT relaxation tells the two apart. There Yb is trivalent, with its 4f electrons held in the core, so their levels are left out of the gap. Our DFT code has no PAW file of Eu, Gd or Yb with 4f in the core, so VASP calculated these cells. The undoped ones are our DFT code's.", "check_against_measurements": "This method missed its check: for six elements, differences between mean shifts were 0.32 V off, where 0.25 was allowed and predicting no change gives 0.44. That supports a large change's direction, and not its size. The other quantities are unchecked. No measured shift was compared for Hg. No measured shift was compared for Yb.", "limits": "There is no silicon channel, gate metal or fixed charge, and the layer was put at the interface by hand. The potentials have no explicit long-range electrostatics. PET-MAD's energies favour large dipoles more than r²SCAN's do, so it probably exaggerates differences between layers. The slab's free faces can set its gap. The melt's height is fixed by an assumed volume for each oxide, which the added thickness mostly repeats.", "note": "This is one small glass. Its step scatters from glass to glass by 0.6 to 1.2 V, depending on the layer, so only the mean of many is a prediction. A state's shares are of its weight inside VASP's PAW spheres, and another division would give other shares.", "zero_of_the_shifts": "The blank only adds HfO₂ to HfO₂, which should shift nothing, yet its vacuum step lies 0.26 ± 0.05 V from that of the stack with no layer, for an unknown cause. So the zero of these shifts is unsure by about that much, and those from the blank were mostly more negative than the measured ones.", "r2SCAN": {"vacuum_step_hafnia_less_silica_eV": -1.053, "slab_gap_eV": 2.672, "highest_filled_state_shares": {"O": 0.92, "Si": 0.0, "Hf": 0.03, "Hg": 0.02, "Yb": 0.03}, "lowest_empty_state_shares": {"O": 0.45, "Si": 0.03, "Hf": 0.01, "Hg": 0.46, "Yb": 0.06}, "threshold_shift_V": -0.573, "largest_force_left_eV_per_angstrom": 0.115, "dopants": {"Hg": {"effective_coordination_number": 2.12, "oxygen_bond_angstrom": 2.026, "share_of_its_oxygens_on_Si": 0.67, "share_of_its_oxygens_on_Hf": 0.22}, "Yb": {"effective_coordination_number": 5.15, "oxygen_bond_angstrom": 2.233, "share_of_its_oxygens_on_Si": 0.39, "share_of_its_oxygens_on_Hf": 0.67}}, "Si_O_Si_bridges": 41, "oxygens_on_one_Si": 14, "O_O_bonds": 0}, "structure_from_the_learned_potentials": {"cell_angstrom": [10.5, 10.5, 29.0], "elements": "O Si O O O O O O O O O O O Si Si Si O O Si Si O O O O Si Si O Si Si O Si O Si O O O O Si O Si Si O O O Si O O O O O Si O O O O O O O Si O Si O Si O O Si Si Si Si O O O O Hf O O O Hf O O O Hf O O Hf O O Hf Hf O O Hf O O O O Hf O O O O Hf Hf O Hf O Hf Hf O Hf O O O Hf O O Hf O O Hf O O O Hf Hf O Hf O O O O Hf Hf O O Hf O O O O O Hf O O Hg Hg O O O Yb Yb O Hg O Yb Hg O O O O O Yb", "tags": "100110001110111100110010000011100110110001111101011010011110000111001100121121222111221122211111122121222221211212221121221121112212211221112221111111111111111111", "positions_angstrom": [[9.017, 8.622, 12.712], [8.002, 7.991, 6.021], [7.133, 3.147, 7.392], [7.848, 6.641, 9.478], [3.191, 7.986, 9.755], [8.863, 3.274, 5.484], [6.727, 7.056, 5.635], [1.797, 2.548, 8.471], [2.821, 5.758, 11.138], [7.974, 2.895, 11.988], [5.642, 4.148, 12.28], [3.029, 1.208, 6.557], [9.312, 5.352, 15.333], [4.362, 10.117, 12.457], [2.566, 2.001, 12.846], [4.244, 5.972, 15.316], [7.755, 9.486, 5.36], [6.931, 1.698, 5.136], [7.124, 4.276, 11.7], [1.387, 0.222, 10.806], [6.109, 5.636, 7.768], [7.339, 0.576, 7.496], [9.926, 2.694, 10.339], [2.779, 5.827, 8.373], [5.842, 5.8, 6.18], [6.678, 1.872, 8.263], [9.803, 2.257, 7.94], [6.895, 0.259, 5.937], [3.885, 9.432, 9.7], [3.846, 5.875, 13.703], [2.761, 5.193, 12.67], [10.271, 7.116, 8.152], [10.006, 3.238, 6.622], [0.624, 9.528, 11.583], [2.048, 1.679, 14.3], [5.298, 10.439, 5.939], [7.926, 5.551, 12.292], [8.539, 1.938, 10.819], [10.113, 4.796, 7.068], [2.876, 5.554, 6.773], [8.895, 7.682, 8.811], [7.335, 1.794, 9.729], [3.956, 1.2, 12.488], [4.973, 9.654, 10.949], [9.511, 9.452, 11.388], [1.477, 1.542, 11.724], [8.03, 8.326, 7.606], [6.886, 4.406, 10.08], [1.516, 6.285, 6.188], [5.486, 10.037, 13.668], [9.254, 2.192, 16.318], [4.183, 9.732, 8.105], [8.827, 0.441, 11.413], [0.881, 2.665, 5.972], [4.234, 6.1, 6.05], [9.214, 8.726, 9.989], [4.066, 7.495, 15.82], [2.805, 0.016, 10.144], [3.47, 6.399, 9.774], [3.01, 3.944, 6.58], [10.464, 6.344, 6.729], [6.355, 4.455, 5.365], [4.367, 0.51, 7.143], [2.882, 3.582, 12.634], [0.452, 0.526, 9.514], [6.497, 5.764, 9.311], [2.219, 2.569, 6.891], [7.271, 3.165, 5.78], [0.344, 2.08, 9.114], [5.09, 6.297, 9.937], [9.401, 7.14, 5.722], [5.075, 1.674, 8.045], [5.492, 2.091, 18.062], [9.157, 10.104, 23.437], [0.297, 10.275, 19.874], [9.383, 8.101, 18.352], [5.657, 8.64, 22.043], [9.345, 6.291, 19.652], [2.157, 0.863, 21.857], [2.158, 3.389, 22.045], [7.408, 0.898, 23.812], [7.188, 8.555, 18.109], [3.252, 4.927, 16.097], [5.427, 7.477, 18.222], [7.406, 7.522, 22.333], [3.906, 6.148, 23.804], [5.4, 9.944, 18.273], [4.742, 3.903, 17.336], [2.158, 10.106, 23.438], [3.908, 8.956, 23.864], [9.155, 0.858, 21.854], [5.788, 0.956, 19.665], [7.414, 2.068, 20.241], [7.726, 7.178, 16.709], [0.668, 9.821, 16.956], [0.48, 7.614, 15.317], [7.779, 5.199, 16.516], [3.908, 0.898, 23.808], [2.158, 8.639, 22.046], [1.918, 2.208, 18.108], [5.658, 6.115, 21.851], [2.168, 5.943, 19.561], [3.907, 2.273, 22.337], [9.157, 3.384, 22.048], [5.657, 4.857, 23.433], [7.404, 3.708, 23.863], [3.906, 7.524, 22.335], [0.246, 3.538, 18.492], [7.406, 8.956, 23.86], [3.838, 8.675, 17.532], [3.945, 1.737, 20.241], [0.409, 3.705, 23.863], [1.296, 5.118, 17.825], [5.658, 10.107, 23.437], [9.159, 8.635, 22.045], [0.405, 6.146, 23.813], [9.073, 0.892, 19.765], [3.833, 7.115, 20.276], [9.161, 6.108, 21.852], [2.098, 1.042, 19.746], [2.152, 6.112, 21.854], [3.908, 3.707, 23.863], [0.381, 4.883, 20.07], [0.816, 8.804, 18.658], [0.407, 7.518, 22.338], [7.597, 10.078, 19.528], [5.476, 6.083, 19.649], [0.546, 7.372, 20.187], [0.408, 8.955, 23.864], [7.407, 6.149, 23.804], [2.278, 7.459, 18.125], [2.157, 4.856, 23.436], [7.406, 2.271, 22.338], [2.676, 9.86, 18.896], [3.851, 4.797, 19.055], [0.408, 2.27, 22.337], [5.657, 3.39, 22.042], [7.431, 9.829, 16.555], [9.034, 4.912, 18.221], [0.338, 2.235, 20.203], [5.66, 0.864, 21.856], [9.157, 4.855, 23.437], [0.405, 0.896, 23.808], [9.338, 1.872, 18.001], [9.846, 5.523, 12.799], [5.331, 3.213, 13.98], [7.408, 7.017, 20.024], [7.89, 3.009, 16.075], [9.636, 0.832, 15.526], [9.451, 9.134, 15.934], [0.865, 5.427, 15.741], [6.288, 4.822, 18.22], [7.187, 9.205, 13.171], [1.318, 5.527, 13.416], [5.583, 0.647, 16.369], [1.9, 8.444, 14.144], [3.114, 9.156, 12.725], [5.687, 5.246, 15.74], [4.75, 2.505, 15.749], [0.139, 3.14, 16.322], [3.605, 10.283, 16.313], [1.685, 1.095, 16.221]]}, "structure_after_r2SCAN": {"cell_angstrom": [10.5, 10.5, 29.0], "elements": "O Si O O O O O O O O O O O Si Si Si O O Si Si O O O O Si Si O Si Si O Si O Si O O O O Si O Si Si O O O Si O O O O O Si O O O O O O O Si O Si O Si O O Si Si Si Si O O O O Hf O O O Hf O O O Hf O O Hf O O Hf Hf O O Hf O O O O Hf O O O O Hf Hf O Hf O Hf Hf O Hf O O O Hf O O Hf O O Hf O O O Hf Hf O Hf O O O O Hf Hf O O Hf O O O O O Hf O O Hg Hg O O O Yb Yb O Hg O Yb Hg O O O O O Yb", "tags": "100110001110111100110010000011100110110001111101011010011110000111001100121121222111221122211111122121222221211212221121221121112212211221112221111111111111111111", "positions_angstrom": [[9.004, 8.666, 12.84], [8.002, 7.991, 6.021], [7.133, 3.147, 7.392], [7.859, 6.62, 9.452], [3.253, 7.943, 9.727], [8.863, 3.274, 5.484], [6.727, 7.056, 5.635], [1.797, 2.548, 8.471], [2.734, 5.695, 11.004], [7.983, 2.89, 11.97], [5.566, 3.989, 12.037], [3.029, 1.208, 6.557], [9.235, 5.059, 15.022], [4.279, 10.04, 12.414], [2.466, 1.928, 12.711], [4.184, 5.759, 15.068], [7.755, 9.486, 5.36], [6.931, 1.698, 5.136], [7.082, 4.222, 11.612], [1.322, 0.118, 10.718], [6.109, 5.636, 7.768], [7.339, 0.576, 7.496], [9.937, 2.644, 10.335], [2.779, 5.827, 8.373], [5.842, 5.8, 6.18], [6.678, 1.872, 8.263], [9.803, 2.257, 7.94], [6.895, 0.259, 5.937], [3.896, 9.399, 9.683], [3.806, 5.724, 13.462], [2.689, 5.055, 12.482], [10.271, 7.116, 8.152], [10.006, 3.238, 6.622], [0.585, 9.434, 11.533], [1.943, 1.682, 14.172], [5.298, 10.439, 5.939], [7.763, 5.541, 12.261], [8.543, 1.909, 10.818], [10.113, 4.796, 7.068], [2.876, 5.554, 6.773], [8.895, 7.682, 8.811], [7.34, 1.761, 9.726], [3.838, 1.098, 12.383], [4.974, 9.631, 10.934], [9.466, 9.419, 11.437], [1.368, 1.442, 11.622], [8.03, 8.326, 7.606], [6.969, 4.352, 9.981], [1.516, 6.285, 6.188], [5.369, 10.054, 13.67], [9.09, 1.939, 15.992], [4.183, 9.732, 8.105], [8.814, 0.414, 11.43], [0.881, 2.665, 5.972], [4.234, 6.1, 6.05], [9.135, 8.676, 10.054], [3.976, 7.28, 15.561], [2.758, -0.072, 10.105], [3.499, 6.36, 9.747], [3.01, 3.944, 6.58], [10.464, 6.344, 6.729], [6.355, 4.455, 5.365], [4.367, 0.51, 7.143], [2.835, 3.461, 12.373], [0.413, 0.458, 9.416], [6.52, 5.735, 9.3], [2.219, 2.569, 6.891], [7.271, 3.165, 5.78], [0.348, 2.043, 9.104], [5.112, 6.217, 9.962], [9.401, 7.14, 5.722], [5.075, 1.674, 8.045], [5.338, 1.816, 17.762], [8.994, 9.773, 23.081], [0.105, 9.979, 19.494], [9.197, 7.762, 18.067], [5.494, 8.309, 21.688], [9.183, 6.001, 19.333], [1.994, 0.532, 21.501], [1.995, 3.057, 21.689], [7.245, 0.566, 23.457], [7.049, 8.274, 17.712], [3.185, 4.697, 15.807], [5.308, 7.199, 17.895], [7.244, 7.191, 21.977], [3.743, 5.817, 23.448], [5.235, 9.662, 17.925], [4.659, 3.624, 17.054], [1.995, 9.774, 23.082], [3.746, 8.625, 23.508], [8.992, 0.526, 21.498], [5.627, 0.659, 19.316], [7.248, 1.751, 19.904], [7.657, 6.95, 16.277], [0.436, 9.463, 16.62], [0.368, 7.239, 15.049], [7.695, 4.947, 16.179], [3.745, 0.567, 23.452], [1.995, 8.307, 21.69], [1.708, 1.854, 17.792], [5.495, 5.783, 21.496], [2.03, 5.637, 19.228], [3.744, 1.942, 21.982], [8.994, 3.052, 21.692], [5.495, 4.526, 23.078], [7.241, 3.376, 23.507], [3.743, 7.193, 21.979], [0.082, 3.237, 18.197], [7.243, 8.625, 23.504], [3.668, 8.389, 17.282], [3.772, 1.402, 19.896], [0.246, 3.374, 23.507], [1.243, 4.722, 17.54], [5.495, 9.775, 23.081], [8.996, 8.304, 21.689], [0.242, 5.815, 23.457], [8.906, 0.599, 19.419], [3.681, 6.826, 19.918], [8.998, 5.776, 21.496], [1.921, 0.714, 19.419], [1.989, 5.781, 21.498], [3.745, 3.376, 23.507], [0.217, 4.586, 19.735], [0.622, 8.481, 18.324], [0.244, 7.187, 21.982], [7.459, 9.798, 19.106], [5.345, 5.801, 19.313], [0.398, 7.057, 19.847], [0.245, 8.623, 23.509], [7.244, 5.818, 23.449], [2.097, 7.14, 17.788], [1.994, 4.525, 23.08], [7.243, 1.939, 21.983], [2.475, 9.52, 18.603], [3.745, 4.519, 18.729], [0.245, 1.939, 21.981], [5.494, 3.059, 21.687], [7.251, 9.53, 16.15], [8.92, 4.662, 17.867], [0.167, 1.925, 19.872], [5.497, 0.533, 21.5], [8.995, 4.524, 23.081], [0.242, 0.564, 23.453], [9.15, 1.619, 17.672], [9.736, 5.478, 12.688], [5.29, 3.002, 13.73], [7.252, 6.699, 19.708], [7.749, 2.79, 15.728], [9.504, 0.577, 15.211], [9.305, 8.758, 15.506], [0.798, 5.063, 15.491], [6.197, 4.558, 17.903], [7.102, 9.19, 13.24], [1.249, 5.318, 13.227], [5.347, 0.335, 16.012], [1.858, 8.166, 14.023], [3.101, 9.011, 12.669], [5.623, 5.03, 15.454], [4.662, 2.26, 15.47], [-0.015, 2.871, 16.029], [3.359, 9.989, 16.048], [1.411, 0.787, 15.936]]}, "run_times": ["melt and quench of 2 cells with the learned potential PET-MAD, 64 runs (162 atoms): 2,066 to 5,110 s each on 4 vCPUs (AMD EPYC, Intel Xeon).", "r²SCAN relaxation in VASP, 114 runs (162 atoms): 1,235 to 19,064 s each on 16 vCPUs (AMD EPYC, Intel Xeon).", "HSE06 single point in VASP, 3 runs (162 atoms): 1,603 to 1,974 s each on 16 vCPUs (AMD EPYC)."]}